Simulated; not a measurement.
{"formula": "SrAg2ZnSn", "space_group": "Imm2", "property": "optical response and colour of a metal", "method": {"name": "r²SCAN", "program": "dft", "known_error": "In our tests on 21 metals, its reflectance near 633 nm missed the measured one by 4 percentage points in the median, but by 19 to 28 in copper, TiN and AuAl₂, and in an earlier test by 38 in VN."}, "notes": ["The spectrum is that of independent particles, without local fields or spin–orbit coupling. The free electrons' damping isn't calculated, but taken as 0.1 eV. The transitions between bands are smeared by 0.1 eV, and their lifetimes, which would smooth peaks and dips, are left out.", "A reflectance is a flat surface's at normal incidence, and the colour is that of its mirror reflection in daylight. They and ε are means over polarisations. The film is free-standing and has that mean ε, and the sunlight is AM1.5G. The sphere is far smaller than the wavelength, and a value for a range is a mean over photon energy.", "r²SCAN puts the filled d bands of Ag too high, so any transitions from them begin too low, in a true metal by some tenths of an eV.", "The lowest plasmon is taken as the first energy at which ε₁ rises through zero with an ε₂ under 2, or under 5 if that zero is sharp. The strongest peak of energy loss can lie far higher. Over 8 eV ε₁ often grazes zero, so the plasmon can be many eV wide, and another zero could have counted. Its energy hasn't been tested against measurement."], "values": {"unscreened_plasma_energy_of_free_electrons_eV": 4.91, "least_unscreened_plasma_energy_over_polarisations_eV": 4.37, "polarisation_of_plasmon_and_onset": "along b", "lowest_plasmon_eV": 10.81, "interband_onset_eV": null, "reflectance_percent": {"450 nm": 63, "550 nm": 69, "633 nm": 65, "650 nm": 65}, "permittivity_at_633_nm": {"ε1": -9.7, "ε2": 24}, "interband_ε2": {"0.5 eV": 21, "0.75 eV": 25, "1 eV": 29, "1.25 eV": 25, "1.5 eV": 30, "2 eV": 23, "3 eV": 6.4, "5 eV": 4.4}, "plasmonic_quality_−ε1/ε2_at_633_nm": 0.41, "colour_CIELAB": {"L*": 86, "a*": -5, "b*": 4, "C*": 6}, "sunlight_absorbed_by_an_opaque_piece_percent": 36, "daylight_through_a_10_nm_film_percent": 22, "width_of_hyperbolic_range_eV": 0.0, "absorption_of_a_small_sphere_in_water_um2_per_um3": {"400 to 700 nm": 22, "700 to 1350 nm": 4.9}, "mean_interband_ε2_from_800_to_2500_nm": 26}, "structure": {"cell": {"a": 4.504, "b": 4.608, "c": 11.285}, "sites": [["Sr", "2a", 0, 0, 0], ["Ag", "2a", 0, 0, 0.3906], ["Ag", "2b", 0, 0.5, 0.7369], ["Zn", "2a", 0, 0, 0.6171], ["Sn", "2b", 0, 0.5, 0.2496]], "relaxed_in": "r²SCAN", "starting_structure": "a calculated one from the Alexandria database"}, "ground_state": {"method": "r²SCAN", "program": "dft", "energy_above_hull_meV_per_atom": 73, "magnetic_order": "none"}, "notes_on_the_results": {"notes": ["The free electrons' plasma energy is 4.91 eV (5.0 along a, 5.3 along b and 4.4 along c). The plasmon is given for light polarised along b, where the crystal conducts best. That polarisation's ε₁ first rises through zero at 1.11 eV, but with an ε₂ of 27 that is too damped to count as a plasmon. The lowest zero that is sharp, or has little loss, is the plasmon at 10.81 eV.", "Up to 8 eV, the mean ε₂ of the transitions between bands has a local peak of 30 at 1.5 eV. For light polarised along b, the ε₂ of the transitions between bands is already over 1 at 0.3 eV, the lowest energy that is looked at, so no onset is given. A clear window, in which it stays under 1 just above the plasmon, is looked for only where the plasmon lies under 5 eV.", "At 633 nm, depending on the polarisation, it reflects 65% along a, 62% along b and 68% along c, a contrast of 6 points.", "The absorption of a small sphere of it in water has no strong, clear peak between 0.5 and 5 eV, but rises to 115 μm² per μm³ by 5 eV. The sphere's plasmon needs ε₁ near −3.5 and a small ε₂.", "From 1.12 eV to 1.68 eV, ε₁ is negative for one polarisation and positive for another, and that is the widest of several such stretches. But to count as hyperbolic it has to be larger in size than ε₂ in both, and no such range is 0.05 eV wide. Within that stretch it comes nearest at 1.50 eV, where ε is 8.5 + 31i along a, −8.0 + 30i along b and −2.2 + 32i along c."]}, "run_times": {"this_property": ["r²SCAN single point with independent-particle optics (5 atoms, 480 k-points, 240-point k-mesh for the optics, 77 bands, k·p interpolation between the k-points): 39 s on 4 vCPUs (AMD EPYC)."]}}